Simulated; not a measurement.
{"property": "binding energies and charge levels of a defect pair", "host": "silicon", "formula": "Si", "space_group": "Fd-3m", "defect": "Zn on a site of Si next to an interstitial Li", "symbol": "Zn_Si–Li_i", "method": "The defects' values and the gaps are calculated by DFT, and not measured. The main ones are the hybrid HSE06's, with r²SCAN's beside them where those were obtained. The program is the DFT code, a plane-wave PAW code, at 420 eV, with one mean-value k-point in each supercell. In every functional the cell is held at r²SCAN's lattice, and the host's sites and the distances between them are r²SCAN's. At each charge r²SCAN relaxed many starts in the small cell (sites, bonds made or broken, spins and random moves), and the best of those in the main cell. HSE06 then relaxed the best few at the charges that might be stable, with further starts where a carrier might settle on one atom. In the main cell the lowest states' energies add r²SCAN's change from that k-point to a 2×2×2 mesh. Charged cells have Kumagai and Oba's correction (Phys. Rev. B 89, 195205), by our own code, with the static permittivity. Band edges are the perfect crystal's in the same functional, a hybrid's from a coarse mesh plus r²SCAN's change to a fine one, and they aren't shifted to the measured gap. As a check of the size, r²SCAN's lowest structures were relaxed again in the large cell. There is no spin–orbit coupling, dispersion term or vibrational energy. Each run's spin is collinear and fixed. Open shells with no net spin were tried only on dangling bonds in a covalent crystal, or where some moments had turned over by themselves. Holes on separate anions were mostly tried only with parallel spins, so their net spin is undecided.", "known_error": "Against 60 measured levels of pairs, most of them in Si and none a deep one in an oxide, this method's HSE06 missed by 0.09 eV on average and by at most 0.42, so close levels or spins may be in the wrong order, and 14 of the 60 came out metastable or at or beyond a band's edge. Against 18 measured binding energies HSE06 missed by 0.21 eV on average and by at most 0.74, nearly always binding too strongly. Other functionals' values weren't checked against measurements. Levels in wide-gap oxides and nitrides are probably less sure, since they move with the share of exact exchange. The large cell moved about 95% of r²SCAN's levels and bindings by 0.09 eV or less, though it tends to move a layered host's further. Searching 61 defects again, with three times the random moves, found a lower state in HSE06 for 5 of them, by 0.2 to 0.5 eV, and at 7 of 183 stable charges.", "definitions": "The two parts are nearest neighbours of their kinds of site, and an interstitial lies beside its partner or on an atom beside it. A binding energy is the separate parts' energy less the pair's, so it's positive where they attract. At a fixed charge the parts share it in the cheapest way that their counted states allow, which may leave a hole (h⁺) or an electron (e⁻) to the crystal. At a given Fermi level each has its own stable charge, and electrons come and go at that level. A neutral defect is the lowest of its neutral state and its charged ones with their carriers given to the crystal, at the band's edge or self-trapped. Each charge has the lowest sites, shape and spin that were found for it, so a level may join states on unlike sites. Levels are thermodynamic. Stable charges, structures and unlabelled values are HSE06's. A level at or just beyond an edge is of a localised state, and may lie inside the real gap, above all where HSE06's is too narrow. Another functional's values are for the same charges, from its own valence band, and may lie outside its own gap. They're left out where no such state was obtained in it, or its lowest isn't counted. A state isn't counted if a carrier has over 30% of its weight spread on the far half of the atoms, so shallow, hydrogen-like levels are missing, and such a donor or acceptor shows as charged across the gap. Nor is one in which the host breaks down at an extreme charge, by joining its anions with more holes than the parts bring or by further atoms leaving their sites, though most that have a milder charge's shape do count, as do most pairs with v_O at +2. Such states weren't searched in full. A state's energy is its cell's less the perfect cell's, with its electrons exchanged at the valence band's top and no reservoir for its atoms. Its nearest atoms are in Å from its middle. An atom's moment is the spin in its share of the cell, which can be a neighbour's dangling bond's. A small v is a vacancy.", "notes_with_values_in_HSE06_unless_they_name_another_method": ["Some of these results are doubtful; see the notes after them."], "band_gap_eV": {"HSE06": 1.14, "r2SCAN": 0.77}, "binding_energies": {"at_fixed_charge": [{"reaction": "Zn_Si(-1) + Li_i(+1) → Zn_Si–Li_i(0)", "binding_eV": {"HSE06": 0.77, "r2SCAN": 0.8, "r2SCAN_in_the_large_cell": 0.79}}, {"reaction": "Zn_Si(-2) + Li_i(+1) → Zn_Si–Li_i(-1)", "binding_eV": {"HSE06": 1.16, "r2SCAN": 1.12, "r2SCAN_in_the_large_cell": 1.12}}], "by_fermi_level_in_HSE06": [{"fermi_level": "the valence band's top", "reaction": "Zn_Si(0) + Li_i(+1) + e⁻ → Zn_Si–Li_i(0)", "binding_eV": {"HSE06": 0.46}}, {"fermi_level": "mid-gap", "reaction": "Zn_Si(-1) + Li_i(+1) + e⁻ → Zn_Si–Li_i(-1)", "binding_eV": {"HSE06": 1.11}}, {"fermi_level": "the conduction band's bottom", "reaction": "Zn_Si(-2) + Li_i(+1) → Zn_Si–Li_i(-1)", "binding_eV": {"HSE06": 1.16}}], "between_neutral_defects_in_HSE06": {"binding_eV": {"HSE06": 1.6}, "with_their_carriers_in_the_crystal": ["Li_i(+1)"]}}, "stable_charges_in_HSE06": [0, -1], "charge_transition_levels": [{"transition": "(0/-1)", "above_valence_band_eV": {"HSE06": 0.24, "r2SCAN": 0.12, "r2SCAN_in_the_large_cell": 0.14}, "below_conduction_band_in_HSE06_eV": 0.9}], "levels_at_or_just_beyond_an_edge_in_HSE06": [{"transition": "(+1/0)", "above_valence_band_eV": {"HSE06": -0.03}, "below_conduction_band_in_HSE06_eV": 1.18}], "parts_alone": {"Zn_Si": {"stable_charges_in_HSE06": [0, -1, -2], "charge_transition_levels": [{"transition": "(0/-1)", "above_valence_band_eV": {"HSE06": 0.32, "r2SCAN": 0.18, "r2SCAN_in_the_large_cell": 0.2}, "below_conduction_band_in_HSE06_eV": 0.83}, {"transition": "(-1/-2)", "above_valence_band_eV": {"HSE06": 0.63, "r2SCAN": 0.45, "r2SCAN_in_the_large_cell": 0.46}, "below_conduction_band_in_HSE06_eV": 0.52}], "levels_at_or_just_beyond_an_edge_in_HSE06": [{"transition": "(+1/0)", "above_valence_band_eV": {"HSE06": 0.01, "r2SCAN": -0.06, "r2SCAN_in_the_large_cell": -0.04}, "below_conduction_band_in_HSE06_eV": 1.14}]}, "Li_i": {"stable_charges_in_HSE06": [1], "charge_transition_levels": []}}, "states": [{"method": "HSE06, with r²SCAN's change to the finer mesh in its energy", "charge": 2, "stable_for_fermi_levels_eV": null, "net_spin_μB": 1, "structure": "One Zn lies on a 4-fold site of Si, with 4 Si at 2.38 to 2.48 Å and 1 Li at 2.60 Å. One Li lies between the sites, with 9 Si at 2.41 to 2.80 Å and 1 Zn at 2.60 Å. Those two atoms are 2.60 Å apart. Its largest moments, in μB, are 0.12 on Si and 0.10 on Zn.", "energy_eV": {"HSE06": -2885.592}, "of_which_Kumagai_Oba_correction_eV": 0.336}, {"method": "HSE06, with r²SCAN's change to the finer mesh in its energy", "charge": 1, "stable_for_fermi_levels_eV": null, "net_spin_μB": 2, "structure": "One Li lies between the sites, with 1 Zn at 2.39 Å and 9 Si at 2.49 to 2.84 Å. One Zn lies on a 4-fold site of Si, with 4 Si at 2.36 to 2.51 Å and 1 Li at 2.39 Å. Those two atoms are 2.39 Å apart. Its largest moments, in μB, are 0.21 on Si, 0.20 on Si, 0.19 on Zn and 0.15 on Si.", "energy_eV": {"HSE06": -2885.956}, "of_which_Kumagai_Oba_correction_eV": 0.09}, {"method": "HSE06, with r²SCAN's change to the finer mesh in its energy", "charge": 0, "stable_for_fermi_levels_eV": [0.0, 0.24], "net_spin_μB": 1, "structure": "One Li lies between the sites, with 1 Zn at 2.39 Å and 9 Si at 2.49 to 2.84 Å. One Zn lies on a 4-fold site of Si, with 4 Si at 2.30 to 2.50 Å and 1 Li at 2.39 Å. Those two atoms are 2.39 Å apart. Its largest moments, in μB, are 0.20 on Si, 0.12 on Si and 0.10 on Zn.", "energy_eV": {"HSE06": -2885.99}, "of_which_Kumagai_Oba_correction_eV": 0, "nearest_atoms": ["Li 0.70 -0.69 0.68", "Zn -0.70 0.69 -0.68", "Si -1.99 2.01 -2.06", "Si -1.94 -0.79 0.75", "Si 0.86 1.96 0.73", "Si -0.64 -2.18 2.16", "Si 2.21 -2.17 -0.66", "Si 2.21 0.65 2.15", "Si 0.86 -0.76 -2.00", "Si 0.79 -0.77 3.47", "Si 0.79 -3.49 0.75", "Si 3.54 -0.76 0.75"], "next_state_found": {"method": "HSE06, with r²SCAN's change to the finer mesh in its energy", "higher_by_eV": {"HSE06": 0.14}, "net_spin_μB": 1, "structure": "One Li lies between the sites, with 9 Si at 2.41 to 2.83 Å and 1 Zn at 2.58 Å. One Zn lies on a 4-fold site of Si, with 4 Si at 2.39 to 2.44 Å and 1 Li at 2.58 Å. Those two atoms are 2.58 Å apart. Its largest moments, in μB, are 0.21 on Si, 0.16 on Si and 0.14 on Zn."}}, {"method": "HSE06, with r²SCAN's change to the finer mesh in its energy", "charge": -1, "stable_for_fermi_levels_eV": [0.24, 1.14], "net_spin_μB": 0, "structure": "One Li lies between the sites, with 1 Zn at 2.33 Å and 9 Si at 2.51 to 2.82 Å. One Zn lies on a 4-fold site of Si, with 4 Si at 2.30 to 2.41 Å and 1 Li at 2.33 Å. Those two atoms are 2.33 Å apart.", "energy_eV": {"HSE06": -2885.75}, "of_which_Kumagai_Oba_correction_eV": 0.084, "nearest_atoms": ["Li 0.67 -0.67 0.67", "Zn -0.67 0.67 -0.67", "Si -2.01 2.00 -2.00", "Si 0.77 1.96 0.78", "Si 0.77 -0.77 -1.95", "Si -1.96 -0.77 0.77", "Si 2.17 -2.18 -0.66", "Si 2.17 0.66 2.18", "Si -0.66 -2.17 2.18", "Si 3.49 -0.77 0.77", "Si 0.77 -3.49 0.77", "Si 0.77 -0.77 3.49"], "next_state_found": {"method": "HSE06, with r²SCAN's change to the finer mesh in its energy", "higher_by_eV": {"HSE06": 0.25}, "net_spin_μB": 0, "structure": "One Zn lies on a 4-fold site of Si, with 4 Si at 2.35 to 2.40 Å and 1 Li at 2.61 Å. One Li lies between the sites, with 9 Si at 2.39 to 2.85 Å and 1 Zn at 2.61 Å. Those two atoms are 2.61 Å apart."}}], "search": {"charges_tried": [-3, -2, -1, 0, 1, 2, 3], "r2SCAN_relaxations_in_the_small_cell": 325, "r2SCAN_relaxations_in_the_main_cell": 14, "HSE06_relaxations": 7}, "host_crystal": {"lattice": "relaxed in r²SCAN", "primitive_cell_Å": ["0.0000 2.7221 -2.7221", "-2.7221 -2.7221 0.0000", "0.0000 2.7221 2.7221"], "atoms_Å": ["Si -2.0415 0.6805 -2.0416", "Si -0.6805 2.0416 2.0416"], "static_permittivity_in_r2SCAN_xx_yy_zz": [11.7, 11.7, 11.7], "supercells": {"small": {"atoms": 64, "nearest_image_Å": 10.9}, "main": {"atoms": 216, "nearest_image_Å": 16.3, "matrix": [[-3, -6, -3], [-3, 0, 3], [-3, 0, -3]], "k_point": [0.23, -0.23, -0.25]}, "large": {"atoms": 512, "nearest_image_Å": 21.8}}}, "notes_on_the_results": {"notes_with_values_in_HSE06_unless_they_name_another_method": ["Zn_Si(+1) has another spin within 0.1 eV, so its spin is undecided."]}, "run_times": ["search of many r²SCAN relaxations, four at a time, in the small cell, 11 runs (64 to 65 atoms): 381 to 1,120 s each on 16 vCPUs (AMD EPYC).", "r²SCAN relaxation, in the main cell, 15 runs: 70 to 278 s each on 8 vCPUs (AMD EPYC).", "HSE06 band edges, in the primitive cell (2 atoms): 7 s on 32 vCPUs (AMD EPYC).", "r²SCAN band edges, in the primitive cell, 2 runs (2 atoms): 6 to 14 s each on 32 vCPUs (AMD EPYC).", "HSE06 relaxation, in the main cell, 8 runs: 7 to 23 s each on one H100.", "r²SCAN single point, in the main cell on 2×2×2 k-points, 17 runs: 87 to 282 s each on 16 vCPUs (AMD EPYC).", "r²SCAN single point, in the main cell, 7 runs: 64 to 176 s each on 8 vCPUs (AMD EPYC).", "r²SCAN relaxation, in the large cell: 113 s on 32 vCPUs (AMD EPYC).", "r²SCAN relaxation, in the large cell, 3 runs: 10 to 18 s each on one H100."]}